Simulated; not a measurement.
{"subject": "Diffusion of one Ir adatom at an A step (with a square microfacet), with Si in every second site of its edge, of Ir(111)", "series": ["Ir adatoms at an A step (with a square microfacet) of Ir(111), with a solute in its edge, in which the solute changes"], "substrate": "The cell has Ir₇₈Si₂ and one adatom, in 10.84 × 11.18 Å at 90°, and is 24.3 Å high. It was cut from the fcc crystal (a = 3.834 Å in r²SCAN+rVV10), with close-packed rows along x, and its lowest 40 atoms are held. The slab is the vicinal (3 2 2) face, whose straight steps have no kinks and lie only four or five rows apart. The added element's arrangement is a chosen model, and wasn't compared with others, such as mixed, clustered or misfitted ones. The clean slab was relaxed in each semilocal method, also from one random shake, which found nothing lower by over 0.02 eV. No other reconstruction was tried, whatever the real face does.", "method": {"r²SCAN+rVV10": "Plane-wave PAW in the DFT code, with a cutoff of 570 eV (the middle of a smooth one), 3 × 3 k-points centred on Γ, Gaussian smearing of 0.15 eV extrapolated to zero, and a dipole correction. Spin is collinear, with a free moment. Each site and saddle is converged to 0.03 eV/Å on DFT's own forces, and each saddle's DFT curvature along its path is negative or nearly zero, unless a doubt says otherwise. Forces had an SCF tolerance of 1e-6 eV an atom, which is looser than the default. Each energy had the default, and the program's search for lower electronic states.", "PBEsol": "Converged in the same way at its own lattice constant (-0.1%), with a cutoff of 420 eV. r²SCAN+rVV10's points didn't give its barriers, so it had a search of its own, from those paths.", "RPBE": "Converged in the same way at its own lattice constant (+1.4%), with a cutoff of 420 eV. Its points began at r²SCAN+rVV10's, and it had no search of its own for other sites or paths.", "search": "The learned potential PET-MAD-S v1.6.0, corrected to this case's 59 r²SCAN+rVV10 points, proposed the structures. From 22 unlike places it found 9 sites and traced 9 paths between sites, and 4 exchanges with one surface atom, of which DFT followed the lowest if it came within about 0.6 eV of the hops. Every energy here is DFT's, but which sites a saddle joins, and the stability of each point in other directions, rest on that corrected potential.", "left_out": "The energies have no zero-point or thermal part, and no spin–orbit coupling. The cell is neutral, and the surface has no defects but those named."}, "known_errors": ["Against 5 measured barriers along steps, r²SCAN+rVV10's median error is 35% (0.27 eV), and against 10 measured Ehrlich–Schwoebel barriers it is 0.15 eV (120% of their mean size), with 0.68 eV the worst. PBEsol's are 39% and 136%, and RPBE's 30% and 98%. Always guessing the median measured value would err by 18% and 0.05 eV (44%), so both miss our marks. It was noticed afterwards that one measured descent probably counts from a trap at the step's brink. Counted so, r²SCAN+rVV10's median error falls to 0.10 eV (85%), which still misses. Real steps have kinks, at which descent can be easier. On flat faces, mostly of metals, r²SCAN+rVV10's barriers have a median error of 26% against 87 measurements, which misses our mark of 20%.", "Against 26 measured adsorption energies of metal atoms, nearly all on metals, r²SCAN+rVV10's median error is 26% (0.53 eV; always guessing the measured median gives 15%), and it binds too strongly in 21. That misses our mark of 10%.", "A harder search from other starts, begun on another potential, was made for 7 random cases of this sort (1 slower one had not ended, and may do worse). It changed none of 27 barriers by over 0.03 eV, and 1 more had a value in only one of the searches. Rearranged structures are only met by chance, and it met one over 0.1 eV below the usual search's lowest in none of those cases.", "In 4 random cases at steps, one more layer with a finer k-mesh and more vacuum changed barriers by a mean of 0.02 eV (4% of their mean size) and at most 0.05 eV, and adsorption energies by a mean of 0.01 eV (1% or less of their mean size) and at most 0.01 eV. It changed one case's Ehrlich–Schwoebel barriers by more, from +0.09 to -0.06 eV by a hop, and from -0.07 to -0.16 by exchange. Wider terraces weren't tried. "], "meanings": "An adsorption energy is from the clean slab and the free atom, and is negative where the atom binds. The terrace's hop runs along the step, between the first and second rows behind the edge's own. A barrier for descending counts from the lowest site at the brink, or from the terrace's if the brink has none. An Ehrlich–Schwoebel barrier is the descent's saddle less that of the terrace's hop. In an exchange the adatom takes the place of an atom of the edge, and pushes it out to the step's foot. Exchange on the terrace and along the foot isn't covered, though on some (100) faces it is the terrace's easier move.", "energies_eV": {"barrier for hopping along the step's foot": {"r²SCAN+rVV10": 1.314, "PBEsol": 1.32, "RPBE": 1.24}, "barrier for descending by exchange": {"r²SCAN+rVV10": 0.056, "PBEsol": 0.039, "RPBE": 0.092}, "adsorption energy at the step's foot": {"r²SCAN+rVV10": -7.099, "PBEsol": -7.822, "RPBE": -6.179}}, "not_found": ["r²SCAN+rVV10 has no barrier for hopping on the terrace, as its search found no stable site or no path for that.", "PBEsol has no barrier for hopping on the terrace, as its search found no stable site or no path for that."], "agreement_between_methods": ["The barrier for hopping along the step's foot spans 0.080 eV among these 3 methods, or 6% of their mean size.", "The adsorption energy at the step's foot spans 1.643 eV among these 3 methods, or 23% of their mean size.", "Of descent by a hop and descent by exchange, descent by exchange is lower in r²SCAN+rVV10, PBEsol and RPBE.", "They agree on the sign of each energy that more than one of them gives."], "rates_per_second": {"about": "At 25, 100, 250 and 400 °C, for crossing one copy of that saddle from the site that its barrier counts from, by transition-state theory with no tunnelling or recrossing. Every method takes r²SCAN+rVV10's prefactors, which treat the adatom alone, on a held slab, as a quantum harmonic oscillator. The prefactors haven't been checked against measurements, and an error of 0.1 eV in a barrier changes a rate 49-fold at 25 °C and 5.6-fold at 400 °C.", "hopping along the step's foot": {"prefactor": "3.2e12, 3.2e12, 3.2e12, 3.2e12 (from vibrations of 2.7, 3.6 and 4.6 THz at the site, and 2.8 and 5.0 THz across the saddle)", "r²SCAN+rVV10": "2.0e-10, 5.7e-6, 7.0e-1, 4.6e2", "PBEsol": "1.6e-10, 4.7e-6, 6.1e-1, 4.1e2", "RPBE": "3.5e-9, 5.7e-5, 3.6e0, 1.6e3", "fastest_over_slowest": "23, 12, 5.9, 4"}, "descending by a hop": {"prefactor": "3.2e12, 3.2e12, 3.2e12, 3.2e12 (assumed to be that for hopping along the step's foot, so these rates may be tenfold off or more)", "r²SCAN+rVV10": "1.4e9, 6.5e9, 3.8e10, 1.0e11", "PBEsol": "2.8e9, 1.1e10, 5.7e10, 1.4e11", "RPBE": "4.5e8, 2.6e9, 2.0e10, 6.2e10", "fastest_over_slowest": "6.2, 4.3, 2.8, 2.2"}, "descending by exchange": {"prefactor": "3.2e12, 3.2e12, 3.2e12, 3.2e12 (assumed to be that for hopping along the step's foot, so these rates may be tenfold off or more)", "note": "The barrier is under 3 kT from 25 °C in r²SCAN+rVV10 and PBEsol, and from 100 °C in RPBE. The motion is then no longer by separate hops, and the rate is only a scale.", "r²SCAN+rVV10": "3.6e11, 5.6e11, 9.1e11, 1.2e12", "PBEsol": "7.0e11, 9.4e11, 1.3e12, 1.6e12", "RPBE": "8.9e10, 1.8e11, 4.1e11, 6.5e11", "fastest_over_slowest": "7.9, 5.2, 3.2, 2.5"}}, "sites_and_saddles_in_r²SCAN+rVV10": {"site at the brink": {"nearest_neighbours_A": "1 Si at 2.24, 1 Ir at 2.49, 1 Ir at 2.52, 1 Ir at 2.78", "distance_beyond_the_edge's_row_A": -0.42, "height_over_the_edge's_row_A": 1.22, "most_displaced_atom_of_the_slab": "Si, by 1.22 Å, with its neighbours 1 Ir at 2.24, 1 Ir at 2.30, 1 Ir at 2.34, 1 Ir at 2.49 Å", "adatom's_Bader_charge_e": -0.66, "adatom's_Hirshfeld_moment_muB": 0.0, "change_in_the_work_function_eV": -0.08, "atoms_around_the_adatom_A": "Ir 0.00 0.00 0.00; Si 1.25 -1.49 -1.12; Ir -0.96 1.71 -1.54; Ir -2.22 -0.56 -1.06; Ir 1.78 1.54 -1.47; Ir -0.95 -0.44 -3.34; Ir 3.43 -0.64 -1.07; Ir 1.78 -0.41 -3.31; Ir 0.39 -2.77 -2.83"}, "saddle of the descent by a hop": {"nearest_neighbours_A": "1 Si at 2.22, 1 Ir at 2.49, 1 Ir at 2.50, 1 Ir at 2.69, 1 Ir at 2.78", "distance_beyond_the_edge's_row_A": 0.99, "height_over_the_edge's_row_A": -0.0, "most_displaced_atom_of_the_slab": "Si, by 1.10 Å, with its neighbours 1 Ir at 2.22, 1 Ir at 2.29, 1 Ir at 2.41, 1 Ir at 2.64 Å", "adatom's_Bader_charge_e": -0.64, "adatom's_Hirshfeld_moment_muB": 0.0, "change_in_the_work_function_eV": -0.02, "adatom's_rough_share_of_the_motion_along_the_path": 0.48, "atoms_around_the_adatom_A": "Ir 0.00 0.00 0.00; Si 1.46 1.60 0.52; Ir 1.02 -1.17 -1.95; Ir -2.30 0.96 -0.05; Ir -0.34 1.16 -2.40; Ir -1.74 -1.12 -1.86; Ir -0.37 3.17 -0.57; Ir 2.36 1.18 -2.42; Ir -0.38 -3.41 -1.53; Ir 3.69 0.97 -0.15; Ir -3.06 1.19 -2.47; Ir 2.39 3.35 -0.62"}, "saddle of the descent by exchange": {"nearest_neighbours_A": "1 Si at 2.27, 1 Ir at 2.53, 1 Ir at 2.56, 1 Ir at 2.63", "distance_beyond_the_edge's_row_A": -0.31, "height_over_the_edge's_row_A": 0.9, "most_displaced_atom_of_the_slab": "Si, by 1.65 Å, with its neighbours 1 Ir at 2.27, 1 Ir at 2.28, 1 Ir at 2.32, 1 Ir at 2.50, 1 Ir at 2.63 Å", "adatom's_Bader_charge_e": -0.55, "adatom's_Hirshfeld_moment_muB": 0.0, "change_in_the_work_function_eV": 0.06, "adatom's_rough_share_of_the_motion_along_the_path": 0.5, "atoms_around_the_adatom_A": "Ir 0.00 0.00 0.00; Si -1.29 -1.67 -0.83; Ir 1.17 1.86 -1.26; Ir 2.40 -0.41 -0.77; Ir -1.59 1.73 -1.19; Ir 1.14 -0.27 -3.04; Ir -3.25 -0.43 -0.72; Ir -1.59 -0.25 -3.03; Ir -0.16 -2.62 -2.57; Ir -0.23 2.05 -3.50"}, "site at the step's foot": {"nearest_neighbours_A": "1 Si at 2.35, 1 Ir at 2.49, 1 Ir at 2.50, 1 Ir at 2.66", "distance_beyond_the_edge's_row_A": 1.85, "height_over_the_edge's_row_A": 0.06, "most_displaced_atom_of_the_slab": "Si, by 0.23 Å", "adatom's_Bader_charge_e": -0.48, "adatom's_Hirshfeld_moment_muB": 0.0, "change_in_the_work_function_eV": -0.07, "atoms_around_the_adatom_A": "Ir 0.00 0.00 0.00; Si 1.27 1.93 -0.40; Ir 1.13 -0.31 -2.20; Ir -1.71 1.77 -0.40; Ir -1.62 -0.30 -2.08; Ir -0.25 -2.55 -1.70; Ir -0.25 2.04 -2.66; Ir 2.48 -2.59 -1.75; Ir -0.26 4.00 -0.84; Ir 2.45 2.00 -2.62"}, "saddle along the step's foot": {"nearest_neighbours_A": "1 Ir at 2.41, 1 Ir at 2.57, 1 Ir at 2.61, 1 Ir at 2.88", "distance_beyond_the_edge's_row_A": 2.78, "height_over_the_edge's_row_A": -0.11, "most_displaced_atom_of_the_slab": "Ir, by 0.22 Å", "adatom's_Bader_charge_e": -0.06, "adatom's_Hirshfeld_moment_muB": 0.18, "cell's_moment_muB": 0.33, "change_in_the_work_function_eV": -0.16, "adatom's_rough_share_of_the_motion_along_the_path": 0.91, "atoms_around_the_adatom_A": "Ir 0.00 0.00 0.00; Ir -0.41 0.68 -2.28; Ir 0.98 -1.63 -1.72; Ir -0.29 2.56 -0.43; Ir -1.71 -1.60 -1.69; Ir 2.33 0.68 -2.08; Si 2.31 2.81 -0.55; Ir -3.12 0.68 -2.13; Ir 0.98 2.98 -2.69; Ir -0.40 -3.95 -1.29"}}, "clean_surface": {"work_function_eV": {"r²SCAN+rVV10": 5.34, "PBEsol": 5.32, "RPBE": 5.09}}, "free_atom": {"moment_muB": {"r²SCAN+rVV10": 3.0, "PBEsol": 3.0, "RPBE": 3.0}}, "run_times": ["r²SCAN+rVV10 relaxation of a bulk metal in the DFT code (1 atoms): 12 s on 8 vCPUs (AMD EPYC).", "r²SCAN+rVV10 relaxation of a clean slab (80 atoms): 1,700 s on 16 vCPUs (Intel Xeon).", "search for sites and paths on the learned potential PET-MAD-S v1.6.0 (81 atoms): 2,036 s on 8 vCPUs (AMD EPYC).", "r²SCAN+rVV10 single points that steer the search in the DFT code, 13 runs (81 atoms): 244 to 883 s each on 16 vCPUs (AMD EPYC, Intel Xeon).", "search for sites and paths on the learned potential PET-MAD-S v1.6.0, corrected to the DFT points so far, 10 runs (81 atoms): 632 to 1,304 s each on 8 vCPUs (AMD EPYC, Intel Xeon).", "r²SCAN+rVV10 points that settle a minimum, and its search for lower states, in the DFT code, 3 runs (81 atoms): 1,698 to 2,722 s each on 16 vCPUs (AMD EPYC, Intel Xeon).", "r²SCAN+rVV10 points that settle a saddle, and its search for lower states, in the DFT code, 6 runs (81 atoms): 1,770 to 3,748 s each on 16 vCPUs (AMD EPYC, Intel Xeon).", "r²SCAN+rVV10 single point of a clean slab, with the search for lower states, in the DFT code (80 atoms): 1,633 s on 16 vCPUs (AMD EPYC).", "r²SCAN+rVV10 states of a free atom in the DFT code (1 atoms): 242 s on 8 vCPUs (AMD EPYC).", "r²SCAN+rVV10 single points for the adatom's vibrations in the DFT code, 2 runs (81 atoms): 1,167 to 7,408 s each on 16 vCPUs (Intel Xeon).", "PBEsol relaxation of a bulk metal in the DFT code (1 atoms): 8 s on 8 vCPUs (AMD EPYC).", "PBEsol relaxation of a clean slab, 2 runs (80 atoms): 70 to 1,182 s each on 16 vCPUs (AMD EPYC, Intel Xeon).", "PBEsol single point of a clean slab, with the search for lower states, in the DFT code (80 atoms): 323 s on 16 vCPUs (AMD EPYC).", "PBEsol states of a free atom in the DFT code (1 atoms): 30 s on 8 vCPUs (AMD EPYC).", "PBEsol points that settle a minimum, and its search for lower states, in the DFT code, 4 runs (81 atoms): 329 to 712 s each on 16 vCPUs (AMD EPYC, Intel Xeon).", "PBEsol points that settle a saddle, and its search for lower states, in the DFT code, 7 runs (81 atoms): 416 to 1,014 s each on 16 vCPUs (AMD EPYC, Intel Xeon).", "PBEsol single points that steer the search in the DFT code, 2 runs (81 atoms): 116 to 199 s each on 16 vCPUs (AMD EPYC, Intel Xeon).", "RPBE relaxation of a bulk metal in the DFT code (1 atoms): 9 s on 8 vCPUs (AMD EPYC).", "RPBE relaxation of a clean slab, 2 runs (80 atoms): 103 to 1,487 s each on 16 vCPUs (AMD EPYC, Intel Xeon).", "RPBE single point of a clean slab, with the search for lower states, in the DFT code (80 atoms): 1,336 s on 16 vCPUs (Intel Xeon).", "RPBE states of a free atom in the DFT code (1 atoms): 49 s on 8 vCPUs (AMD EPYC).", "RPBE points that settle a minimum, and its search for lower states, in the DFT code, 2 runs (81 atoms): 455 to 3,248 s each on 16 vCPUs (AMD EPYC, Intel Xeon).", "RPBE points that settle a saddle, and its search for lower states, in the DFT code, 5 runs (81 atoms): 578 to 2,318 s each on 16 vCPUs (AMD EPYC, Intel Xeon)."]}